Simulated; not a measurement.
{"formula": "Ca3Mg4Au4", "space_group": "Immm", "property": "orbital make-up of the electronic states", "method": {"name": "r²SCAN, with Löwdin's projections of the states", "program": "our DFT code", "known_error": "In our tests on 61 crystals, our DFT code and VASP agreed within 0.05 eV on a centre and 1 point on a share nine times in ten, but another choice of orbitals often changes a share by 10 to 60% of itself, and typically moves a centre by 0.1 eV, or by 0.3 for an early metal's d and 0.7 for a metal's p."}, "notes": ["Our DFT code projects the states on free atoms' orbitals, made orthogonal by Löwdin's method, and our own script averages over energy, so counts and shares are approximate.", "A shell's centre is the mean energy of the middle 80% of its filled states, over all its element's atoms, and its marks are the means around their 10% and 90% points. Its count includes its share of the bonds, so a formally empty shell has one too.", "Energies are from the Fermi level, and states are counted down to −12 eV. A shell may have gaps between its marks, so its centre is a mean and needn't be a level. Weight in a distant band can pull a mark far out, and the centre too.", "Densities of states are of both spins, and are converged to about 5%, except beside narrow peaks and in dips. Those at the Fermi level are averaged over about 0.1 eV, so beside a steep edge they take in its tail.", "The empty d shell of Ca is projected on for the shares, and not for the counts.", "The d shell of Ca is wide enough to take in part of the neighbours' states, so its weight at the Fermi level can be too high.", "These states are calculated without spin–orbit coupling, which would split Au 5d."], "caution": "Some of these results are doubtful; see the notes after them.", "structure": {"cell": {"a": 4.255, "b": 7.99, "c": 14.854}, "sites": [["Ca", "2a", 0, 0, 0], ["Ca", "4j", 0.5, 0, 0.3823], ["Mg", "8l", 0, 0.3056, 0.3255], ["Au", "4h", 0, 0.1883, 0.5], ["Au", "4i", 0, 0, 0.2261]], "relaxed_in": "r²SCAN", "starting_structure": "a calculated one from the Alexandria database"}, "values": {"filled_shells": {"Au 5d": {"electrons_per_atom": 9.8, "centre_eV": -5.01, "lower_mark_eV": -5.5, "upper_mark_eV": -4.4}}, "states_at_the_fermi_level_per_eV_per_atom": 0.43, "mean_states_per_eV_per_atom_in_ranges_from_the_fermi_level": {"−1.5 to 0 eV": 0.35, "−0.3 to 0 eV": 0.38, "0 to 0.3 eV": 0.47, "0 to 1.5 eV": 0.54}, "shares_at_the_fermi_level_percent": {"Ca 3d": 31, "Au 5d": 3, "the rest": 66}, "states_at_the_fermi_level_per_eV_per_atom_of_its_element": {"Ca 3d": 0.49, "Au 5d": 0.036}}, "ground_state": {"method": "r²SCAN", "program": "our DFT code", "energy_above_hull_meV_per_atom": 13, "magnetic_order": "none"}, "notes_on_the_results": {"notes": ["Within 1.5 eV of the Fermi level the density of states, per eV and atom and averaged over about 0.1 eV, is highest (0.67) at +0.70 eV. Within 1.5 eV of the Fermi level it is lowest (0.28) at −1.15 eV.", "The rest of the states lies in shells that aren't named, such as most elements' outer s, or in no orbital, as between the atoms. At the Fermi level it is so large that the named shells are a poor description. Most metals' empty p shells aren't projected on, so their neighbours' counts and shares take in part of that weight."]}, "run_times": {"this_property": ["Our DFT code, r²SCAN single point with density of states, 2 runs (11 atoms, 9×9×9 k-mesh, 16×16×16 k-mesh for the density of states): 62 to 75 s each on 16 vCPUs (AMD EPYC).", "Of these, the runs added for the analysis of the shells (methods run: r²SCAN) used 17 vCPU-minutes.", "Of these, the runs added for the analysis of the Fermi level (methods run: r²SCAN) used 20 vCPU-minutes.", "A calculation may also rest on runs that weren't added for it."]}}